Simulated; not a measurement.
{"formula": "Hf2Ni12P7", "space_group": "P-6", "property": "orbital make-up of the electronic states", "method": {"name": "r²SCAN, with Löwdin's projections of the states", "program": "our DFT code", "known_error": "In our tests on 61 crystals, our DFT code and VASP agreed within 0.05 eV on a centre and 1 point on a share nine times in ten, but another choice of orbitals often changes a share by 10 to 60% of itself, and typically moves a centre by 0.1 eV, or by 0.3 for an early metal's d and 0.7 for a metal's p."}, "notes": ["Our DFT code projects the states on free atoms' orbitals, made orthogonal by Löwdin's method, and our own script averages over energy, so counts and shares are approximate.", "A shell's centre is the mean energy of the middle 80% of its filled states, over all its element's atoms, and its marks are the means around their 10% and 90% points. Its count includes its share of the bonds, so a formally empty shell has one too.", "Energies are from the Fermi level, and states are counted down to −12 eV, or −17 for Hf 5d and P 3p. A shell may have gaps between its marks, so its centre is a mean and needn't be a level. Weight in a distant band can pull a mark far out, and the centre too.", "Densities of states are of both spins, and are converged to about 5%, except beside narrow peaks and in dips. Those at the Fermi level are averaged over about 0.1 eV, so beside a steep edge they take in its tail.", "The rest of the states lies in shells that aren't named, such as most elements' outer s, or in no orbital, as between the atoms. Most metals' empty p shells aren't projected on, so their neighbours' counts and shares take in part of that weight.", "These states are calculated without spin–orbit coupling, which would split Hf 5d."], "values": {"filled_shells": {"Hf 5d": {"electrons_per_atom": 3.3, "centre_eV": -3.59, "lower_mark_eV": null, "upper_mark_eV": -0.5}, "Ni 3d": {"electrons_per_atom": 8.8, "centre_eV": -2.66, "lower_mark_eV": -4.9, "upper_mark_eV": -1.0}, "P 3p": {"electrons_per_atom": 3.8, "centre_eV": -5.83, "lower_mark_eV": -7.9, "upper_mark_eV": -2.2}}, "states_at_the_fermi_level_per_eV_per_atom": 0.33, "mean_states_per_eV_per_atom_in_ranges_from_the_fermi_level": {"−1.5 to 0 eV": 0.74, "−0.3 to 0 eV": 0.57, "0 to 0.3 eV": 0.3, "0 to 1.5 eV": 0.4}, "shares_at_the_fermi_level_percent": {"Ni 3d": 61, "P 3p": 19, "Hf 5d": 14, "the rest": 6}, "states_at_the_fermi_level_per_eV_per_atom_of_its_element": {"Hf 5d": 0.49, "Ni 3d": 0.35, "P 3p": 0.19}}, "structure": {"cell": {"a": 8.929, "c": 3.55}, "sites": [["Hf", "1a", 0, 0, 0], ["Hf", "1d", "1/3", "2/3", 0.5], ["Ni", "3j", 0.1018, 0.3966, 0], ["Ni", "3j", 0.3896, 0.2139, 0], ["Ni", "3k", 0.0543, 0.7704, 0.5], ["Ni", "3k", 0.5385, 0.1134, 0.5], ["P", "1e", "2/3", "1/3", 0], ["P", "3j", 0.0798, 0.6272, 0], ["P", "3k", 0.2555, 0.0426, 0.5]], "relaxed_in": "r²SCAN", "starting_structure": "a calculated one from the Materials Cloud three-dimensional crystals database, as copied in the data set Massive Atomic Diversity"}, "ground_state": {"method": "r²SCAN", "program": "our DFT code", "energy_above_hull_meV_per_atom": 0, "magnetic_order": "none"}, "notes_on_the_results": {"notes": ["Part of Hf 5d lies far down, among the s bands, which pull its lower mark down to −9.7 eV, so that isn't given as a value.", "Within 1.5 eV of the Fermi level the density of states, per eV and atom and averaged over about 0.1 eV, is highest (1.54) at −1.10 eV. It stays above half of that from −1.28 to −0.88 eV. Within 1.5 eV of the Fermi level it is lowest (0.28) at +0.10 eV."]}, "run_times": {"this_property": ["Our DFT code, r²SCAN single point with density of states (21 atoms, 250 k-points, 1,539-point k-mesh for the density of states): 94 s on 16 vCPUs (AMD EPYC)."]}}